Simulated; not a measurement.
{"material": "amorphous Al₂Zn₂O₅ on 4H-SiC", "family": "amorphous insulators on GaN and silicon carbide", "design": {"channel": "4H-SiC", "host": "Al", "guest": "Zn", "share": 0.5, "nitrogen": 0}, "what": "one cell of amorphous Al₂Zn₂O₅", "formula": "Al30Zn30O75", "method": "Quenched from the melt with the learned potential PET-MAD, which also gave the vibrations, and relaxed with its cell in r²SCAN (our DFT code). The gap with vibrations is from one snapshot, so its difference from the gap at rest is noisy. A gap is at Γ. It passes over one filled level for every 20 anions, and up to as many empty ones that are spread over fewer than ten atoms. The optical permittivity is from r²SCAN in VASP.", "check_against_measurements": {"summary": "Barriers for holes were compared with 18 photoemission values from three groups, mostly of simple oxides on GaN. A change of insulator within one group's values was 0.63 eV off, against 1.03 eV for predicting no change, but among the metal oxides alone it was hardly better than predicting no change. Barriers for electrons failed the same check (1.6 eV off, no better than no change), and oxynitrides, the interface's own dipole and the other properties are unchecked.", "properties": {"barrier for holes": {"bar": "missed, with an error in a change of 0.63 eV, where 0.5 was allowed and predicting no change gives 1.03", "least_change_taken_as_resolved": "0.65 eV"}}, "failed": {"barrier for electrons": "an error in a change of 1.63 eV, against a bar of 0.50 and 1.60 for predicting no change"}}, "known_limit": "Against 12 measured cases on GaN and SiC, ten of this method's conduction edges were within about 0.8 eV, as often high as low. MgO's was about 3 eV too low, and that of an oxide of Al and Ti 1.5 eV too high. So a change in the barrier for electrons between insulators was no better than predicting none.", "caveats": ["By our own rule, a cell is partly crystallised if its cations' strongest Bragg peak is over half a perfect crystal's. Glassy ones have 0.15 to 0.4 of it, and some lie between.", "The hybrid's gaps of these glasses can miss those of real films by about 2 eV either way. Silica's is 9.9 eV against a measured 8.9 (Afanas'ev and Stesmans, 2000), and MgO's barriers on GaN are 2.3 eV for holes and 0.1 for electrons, against a measured 1.2 and 2.8 (Supardan and colleagues, 2019)."], "quench_ps": 14.4, "partly_crystallised": false, "density_g_cm3": 3.783, "optical_permittivity_zz": 3.02, "gap_ev": {"r2scan": 2.666, "hse06": 3.89, "dielectric_dependent_pbe0": 5.435, "dielectric_dependent_pbe0_with_vibrations": 5.326}, "cations": {"Al": {"anions_around": 4.233, "median_bond_angstrom": 1.778}, "Zn": {"anions_around": 3.533, "median_bond_angstrom": 1.958}}, "largest_force_left_ev_angstrom": 0.048, "structure_from_learned_potential": {"lattice_angstrom": [[12.055, 0.0, 0.0], [0.0, 12.055, 0.0], [0.0, 0.0, 12.055]], "sites_fractional": [["O", 0.2998, 0.7723, 0.7528], ["O", 0.2624, 0.4626, 0.0751], ["O", 0.5971, 0.3048, 0.8947], ["Zn", 0.6515, 0.7701, 0.3296], ["O", 0.8008, 0.4046, 0.0457], ["Al", 0.3001, 0.7934, 0.228], ["Al", 0.5379, 0.9821, 0.9224], ["O", 0.3552, 0.2893, 0.8621], ["O", 0.0638, 0.6871, 0.8232], ["O", 0.0952, 0.9382, 0.726], ["O", 0.307, 0.0496, 0.6498], ["Al", 0.5961, 0.9597, 0.4998], ["Al", 0.4797, 0.9005, 0.16], ["O", 0.0198, 0.5471, 0.1131], ["Al", 0.4846, 0.2231, 0.8628], ["Al", 0.541, 0.6804, 0.5163], ["O", 0.4748, 0.2331, 0.3422], ["Al", 0.01, 0.1675, 0.4601], ["O", 0.4863, 0.0458, 0.1925], ["Zn", 0.4008, 0.8435, 0.4249], ["Al", 0.6271, 0.6192, 0.7238], ["O", 0.1383, 0.4458, 0.8527], ["Zn", 0.5956, 0.8473, 0.7421], ["O", 0.435, 0.9441, 0.8237], ["O", 0.7804, 0.5974, 0.7213], ["Al", 0.9795, 0.0515, 0.227], ["O", 0.7217, 0.695, 0.9868], ["O", 0.0522, 0.3054, 0.4489], ["Zn", 0.8897, 0.4727, 0.1659], ["O", 0.9315, 0.5189, 0.8953], ["O", 0.9849, 0.9166, 0.4442], ["O", 0.8689, 0.149, 0.4773], ["Al", 0.1986, 0.1547, 0.6516], ["O", 0.6657, 0.1067, 0.3053], ["Zn", 0.0333, 0.785, 0.7032], ["O", 0.9377, 0.034, 0.8663], ["O", 0.937, 0.1281, 0.1103], ["Zn", 0.1081, 0.6341, 0.4838], ["Zn", 0.0009, 0.9728, 0.5952], ["Al", 0.3282, 0.5949, 0.0723], ["Zn", 0.2916, 0.4184, 0.7998], ["Zn", 0.0805, 0.2926, 0.7995], ["Zn", 0.349, 0.3138, 0.3753], ["O", 0.5636, 0.5581, 0.6042], ["O", 0.3087, 0.6752, 0.9544], ["Al", 0.5125, 0.0952, 0.326], ["Zn", 0.7845, 0.7972, 0.5824], ["O", 0.157, 0.7251, 0.598], ["O", 0.4759, 0.5903, 0.0914], ["O", 0.2504, 0.8284, 0.3598], ["O", 0.8817, 0.4422, 0.5159], ["O", 0.6439, 0.7396, 0.6305], ["O", 0.8159, 0.7775, 0.3312], ["Al", 0.0364, 0.2083, 0.045], ["O", 0.1508, 0.9071, 0.934], ["Zn", 0.8617, 0.2356, 0.7015], ["O", 0.1456, 0.4809, 0.514], ["Al", 0.8509, 0.9076, 0.3887], ["O", 0.8891, 0.8749, 0.6764], ["Al", 0.0405, 0.5476, 0.8018], ["Zn", 0.6067, 0.3104, 0.2855], ["Zn", 0.1823, 0.9605, 0.0816], ["O", 0.1307, 0.1081, 0.9949], ["O", 0.4439, 0.7812, 0.2501], ["Zn", 0.1026, 0.6234, 0.217], ["O", 0.5471, 0.9597, 0.6363], ["O", 0.7435, 0.9312, 0.4831], ["Al", 0.2441, 0.3365, 0.1475], ["O", 0.5615, 0.818, 0.4559], ["O", 0.557, 0.3102, 0.142], ["O", 0.7529, 0.1289, 0.7163], ["Al", 0.7135, 0.0012, 0.2097], ["Al", 0.7377, 0.1689, 0.4243], ["O", 0.0753, 0.945, 0.2044], ["O", 0.5788, 0.623, 0.3766], ["Al", 0.0703, 0.2998, 0.2963], ["Zn", 0.6904, 0.8467, 0.0123], ["O", 0.1513, 0.1443, 0.7922], ["Zn", 0.4099, 0.7782, 0.8756], ["O", 0.7321, 0.999, 0.0653], ["Zn", 0.1059, 0.4659, 0.0136], ["O", 0.6214, 0.5153, 0.8345], ["Zn", 0.5114, 0.6276, 0.2392], ["O", 0.221, 0.3399, 0.2925], ["Al", 0.8415, 0.4089, 0.3778], ["Al", 0.8773, 0.3872, 0.9236], ["Al", 0.2924, 0.6762, 0.6417], ["O", 0.4728, 0.9997, 0.4231], ["O", 0.5455, 0.7095, 0.8203], ["O", 0.031, 0.6665, 0.3499], ["O", 0.8017, 0.351, 0.8068], ["Zn", 0.5214, 0.413, 0.5728], ["O", 0.8244, 0.5394, 0.3104], ["O", 0.3162, 0.2278, 0.0926], ["O", 0.9982, 0.5223, 0.6661], ["O", 0.0988, 0.3048, 0.1338], ["O", 0.522, 0.874, 0.0197], ["Al", 0.0863, 0.0186, 0.8591], ["Zn", 0.2465, 0.907, 0.6972], ["O", 0.3843, 0.4016, 0.4994], ["Al", 0.8666, 0.5573, 0.6119], ["Zn", 0.6578, 0.3477, 0.0364], ["O", 0.3204, 0.9007, 0.1337], ["Al", 0.8838, 0.6575, 0.3718], ["Zn", 0.8088, 0.6199, 0.883], ["O", 0.6234, 0.3258, 0.6605], ["Zn", 0.8588, 0.0463, 0.9959], ["O", 0.506, 0.1546, 0.7335], ["Zn", 0.8089, 0.9854, 0.7717], ["O", 0.0957, 0.103, 0.5583], ["O", 0.7271, 0.3147, 0.3845], ["O", 0.9869, 0.292, 0.9368], ["O", 0.8706, 0.6688, 0.5191], ["O", 0.6298, 0.8821, 0.2168], ["O", 0.2983, 0.5288, 0.6812], ["O", 0.4923, 0.1151, 0.9593], ["O", 0.231, 0.3, 0.6453], ["O", 0.9377, 0.3616, 0.2781], ["Al", 0.2645, 0.4267, 0.5772], ["Al", 0.63, 0.1755, 0.6539], ["Al", 0.0239, 0.4007, 0.5605], ["O", 0.6318, 0.128, 0.517], ["Zn", 0.1855, 0.7584, 0.8965], ["Zn", 0.1068, 0.8833, 0.3521], ["O", 0.3941, 0.7077, 0.5408], ["Zn", 0.4658, 0.1806, 0.1091], ["O", 0.6685, 0.9396, 0.8567], ["O", 0.9964, 0.2978, 0.6654], ["O", 0.8497, 0.9957, 0.2714], ["O", 0.0432, 0.1496, 0.3149], ["O", 0.2514, 0.6642, 0.1814], ["Al", 0.662, 0.3834, 0.792], ["Zn", 0.2617, 0.1876, 0.9457], ["Al", 0.44, 0.0273, 0.703], ["Zn", 0.5761, 0.6228, 0.9624]]}, "structure_after_r2scan": {"lattice_angstrom": [[11.893, 0.119, 0.105], [0.119, 11.942, -0.192], [0.105, -0.192, 12.276]], "sites_fractional": [["O", 0.3013, 0.7702, 0.7537], ["O", 0.2556, 0.4625, 0.0717], ["O", 0.5944, 0.312, 0.8989], ["Zn", 0.6529, 0.7662, 0.3248], ["O", 0.7982, 0.4089, 0.0504], ["Al", 0.3005, 0.7939, 0.2262], ["Al", 0.5419, 0.9828, 0.9232], ["O", 0.3524, 0.2896, 0.8673], ["O", 0.0574, 0.6901, 0.8227], ["O", 0.0942, 0.9389, 0.7241], ["O", 0.3081, 0.0456, 0.6511], ["Al", 0.5939, 0.9617, 0.4993], ["Al", 0.4779, 0.8992, 0.1563], ["O", 0.016, 0.5408, 0.1181], ["Al", 0.4852, 0.2249, 0.8691], ["Al", 0.5434, 0.6784, 0.5117], ["O", 0.4695, 0.2339, 0.34], ["Al", 0.0116, 0.1641, 0.4585], ["O", 0.4899, 0.0436, 0.1945], ["Zn", 0.4005, 0.8425, 0.4251], ["Al", 0.6264, 0.6213, 0.7179], ["O", 0.1375, 0.4486, 0.8489], ["Zn", 0.5995, 0.851, 0.7406], ["O", 0.4367, 0.9474, 0.826], ["O", 0.7811, 0.6053, 0.722], ["Al", 0.9793, 0.0501, 0.2234], ["O", 0.7177, 0.6918, 0.9903], ["O", 0.055, 0.3023, 0.4493], ["Zn", 0.8867, 0.467, 0.1744], ["O", 0.9297, 0.5213, 0.8955], ["O", 0.9861, 0.9206, 0.4412], ["O", 0.8677, 0.1529, 0.4771], ["Al", 0.1982, 0.1534, 0.6511], ["O", 0.6643, 0.1049, 0.3104], ["Zn", 0.0304, 0.7858, 0.7046], ["O", 0.9373, 0.0377, 0.8684], ["O", 0.9368, 0.1259, 0.1104], ["Zn", 0.1108, 0.6326, 0.4856], ["Zn", 0.0033, 0.9716, 0.5937], ["Al", 0.3266, 0.5929, 0.0666], ["Zn", 0.2915, 0.4133, 0.7948], ["Zn", 0.0769, 0.2936, 0.8018], ["Zn", 0.3432, 0.3216, 0.3741], ["O", 0.5718, 0.5561, 0.5957], ["O", 0.3096, 0.6748, 0.9531], ["Al", 0.509, 0.0946, 0.3277], ["Zn", 0.7821, 0.8031, 0.5787], ["O", 0.1588, 0.7246, 0.6002], ["O", 0.476, 0.5857, 0.085], ["O", 0.2528, 0.8303, 0.3583], ["O", 0.8811, 0.442, 0.5183], ["O", 0.642, 0.7406, 0.6254], ["O", 0.8199, 0.7746, 0.3309], ["Al", 0.0348, 0.2088, 0.0473], ["O", 0.1542, 0.9086, 0.9272], ["Zn", 0.8624, 0.2377, 0.6973], ["O", 0.1494, 0.4778, 0.518], ["Al", 0.8524, 0.908, 0.3856], ["O", 0.8893, 0.8767, 0.6719], ["Al", 0.0373, 0.549, 0.7997], ["Zn", 0.6047, 0.3111, 0.2898], ["Zn", 0.1826, 0.9579, 0.0744], ["O", 0.1332, 0.1102, 0.9907], ["O", 0.4467, 0.7807, 0.243], ["Zn", 0.1051, 0.6149, 0.2182], ["O", 0.5486, 0.9618, 0.6356], ["O", 0.7432, 0.9335, 0.4802], ["Al", 0.2392, 0.3406, 0.1489], ["O", 0.5628, 0.8167, 0.4529], ["O", 0.56, 0.3105, 0.1483], ["O", 0.756, 0.1288, 0.7124], ["Al", 0.7128, 0.0003, 0.2104], ["Al", 0.7337, 0.17, 0.4288], ["O", 0.0773, 0.9408, 0.199], ["O", 0.5765, 0.6199, 0.3678], ["Al", 0.0692, 0.2971, 0.2984], ["Zn", 0.6891, 0.8418, 0.0315], ["O", 0.1475, 0.1452, 0.7886], ["Zn", 0.409, 0.7816, 0.8758], ["O", 0.7296, 0.0007, 0.0681], ["Zn", 0.1001, 0.4693, 0.006], ["O", 0.6168, 0.5181, 0.8254], ["Zn", 0.5121, 0.6234, 0.2315], ["O", 0.2172, 0.3506, 0.2921], ["Al", 0.836, 0.4079, 0.3841], ["Al", 0.8754, 0.3913, 0.9288], ["Al", 0.2954, 0.6732, 0.6421], ["O", 0.4708, 0.9998, 0.4223], ["O", 0.5481, 0.7149, 0.8168], ["O", 0.0348, 0.6541, 0.3535], ["O", 0.8027, 0.349, 0.814], ["Zn", 0.5288, 0.4083, 0.5705], ["O", 0.8199, 0.5371, 0.3175], ["O", 0.3177, 0.2295, 0.0963], ["O", 0.9974, 0.5239, 0.666], ["O", 0.0963, 0.2982, 0.1422], ["O", 0.5214, 0.8757, 0.0171], ["Al", 0.088, 0.0212, 0.8563], ["Zn", 0.2471, 0.903, 0.6935], ["O", 0.3899, 0.3994, 0.5004], ["Al", 0.8669, 0.5618, 0.6114], ["Zn", 0.6533, 0.3535, 0.039], ["O", 0.3195, 0.901, 0.1347], ["Al", 0.8861, 0.6542, 0.3749], ["Zn", 0.8057, 0.625, 0.8795], ["O", 0.626, 0.3239, 0.6645], ["Zn", 0.8563, 0.044, 0.9964], ["O", 0.5069, 0.1556, 0.7402], ["Zn", 0.8111, 0.9884, 0.773], ["O", 0.0977, 0.1012, 0.5556], ["O", 0.7188, 0.3168, 0.3934], ["O", 0.9918, 0.3002, 0.9453], ["O", 0.8718, 0.6702, 0.5193], ["O", 0.6364, 0.8743, 0.2085], ["O", 0.3028, 0.5272, 0.6825], ["O", 0.4956, 0.1184, 0.9631], ["O", 0.2371, 0.2983, 0.6472], ["O", 0.932, 0.355, 0.2838], ["Al", 0.2687, 0.4237, 0.5799], ["Al", 0.6295, 0.1725, 0.6562], ["Al", 0.0257, 0.3996, 0.5617], ["O", 0.6268, 0.1289, 0.5195], ["Zn", 0.1853, 0.7551, 0.8898], ["Zn", 0.1098, 0.8923, 0.3467], ["O", 0.3949, 0.7064, 0.54], ["Zn", 0.4686, 0.1804, 0.1149], ["O", 0.6719, 0.9434, 0.8541], ["O", 0.999, 0.2995, 0.6661], ["O", 0.8505, 0.9922, 0.2691], ["O", 0.0449, 0.1445, 0.3147], ["O", 0.2517, 0.6641, 0.1787], ["Al", 0.6617, 0.3824, 0.7945], ["Zn", 0.2644, 0.1904, 0.9517], ["Al", 0.4401, 0.0284, 0.7083], ["Zn", 0.5723, 0.6229, 0.955]]}, "run_times": ["r²SCAN and HSE06 on the channel's crystal in our DFT code (8 atoms): 8 s on 16 vCPUs (Intel Xeon).", "melt, quench and vibrations of the glass with PET-MAD, 6 runs (135 atoms): 1,698 to 4,208 s each on 4 vCPUs (AMD EPYC, Intel Xeon).", "r²SCAN relaxation of the glass in our DFT code, 6 runs (135 atoms): 118 to 865 s each on 16 vCPUs (AMD EPYC, Intel Xeon).", "levels of the glass in our DFT code, once with HSE06 and twice with dielectric-dependent PBE0, 6 runs (135 atoms): 339 to 530 s each on 16 vCPUs (AMD EPYC).", "melt and quench of the insulator on the channel with PET-MAD, 10 runs (306 atoms): 753 to 2,577 s each on 16 vCPUs (AMD EPYC, Intel Xeon).", "r²SCAN relaxation of the stack in our DFT code, 10 runs (402 atoms): 156 to 491 s each on 16 vCPUs (AMD EPYC, Intel Xeon)."]}